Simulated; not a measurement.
{"formula": "Ag4OF", "space_group": "P2/m", "property": "electric field gradients and quadrupole couplings", "method": {"name": "r²SCAN", "program": "dft", "known_error": "In our tests on 74 crystals, none a known magnet or with a U, 83 quadrupole couplings lay typically 10% from the measured ones, but small ones can be far off, and in four salts with nearly degenerate d orbitals Fe's Mössbauer splittings were mostly 1.6 to 3 times too large."}, "notes": ["The gradients are for atoms at rest. Vzz is the tensor's principal value of largest size. A coupling is the size of eQVzz/h, for the isotope's tabulated quadrupole moment Q (Stone, IAEA, INDC(NDS)-0833, 2021). A site's number counts its element's sites in the structure's order.", "The gradients are those of the magnetic state, whose order, uneven filling of the orbitals or slight distortion can give a site a gradient or an asymmetry that the structure's symmetry forbids. Where it makes a site's atoms differ, the largest is given. An NQR line leaves out the hyperfine field of that order, which would split it.", "The remaining notes are on the crystal's structure and ground state.", "Without a U, r²SCAN can turn an insulating oxide or halide with moments into a metal."], "caution": "Some of these results are doubtful; see the notes after them.", "values": {"sites": {"Ag1": {"Vzz_1e21_V_per_m2": -5.03, "asymmetry": 0.66}, "Ag2": {"Vzz_1e21_V_per_m2": 3.3, "asymmetry": 0.89}, "O": {"Vzz_1e21_V_per_m2": 8.96, "asymmetry": 0.45, "Vzz_axis": "at 47° to its shortest bond (to Ag)", "isotope": "17O", "quadrupole_coupling_size_MHz": 5.55, "highest_NQR_line_MHz": 1.6}, "F": {"Vzz_1e21_V_per_m2": 5.99, "asymmetry": 0.18}}}, "structure": {"cell": {"a": 5.318, "b": 3.032, "c": 5.678, "beta": 108.11}, "sites": [["Ag", "2m", 0.2261, 0, 0.7017], ["Ag", "2n", 0.2539, 0.5, 0.2903], ["O", "1a", 0, 0, 0], ["F", "1e", 0.5, 0.5, 0]], "relaxed_in": "r²SCAN", "starting_structure": "a calculated one from the Alexandria database"}, "ground_state": {"method": "r²SCAN", "program": "dft", "energy_above_hull_meV_per_atom": 61, "magnetic_order": "ferromagnetic", "kind_of_order_is_decided_in_this_method": false}, "notes_on_the_results": {"notes": ["By Löwdin's projections, O's p orbital along the axis of Vzz holds 1.57 electrons, and the two across it 1.75 each on average. These counts move charge from anions to cations, so they compare only between sites with like neighbours, and to about 0.03 electron. In our tests an imbalance of under 0.2 electron followed the gradient poorly.", "At Ag1, Ag2 and F, a coarser mesh of k-points may change the gradient by up to a quarter, or by 0.04 × 10²¹ V/m² where it is small.", "Where the asymmetry is near 1, Vzz's sign and axis say little.", "The remaining notes are on the crystal's structure and ground state.", "The magnetic order is undecided, since a rougher run with opposed spins, which are slight within the atomic spheres, ended near or below parallel spins and wasn't followed up. DFT often gives a metal weak moments that the real one lacks, so this one's may not be real."]}, "run_times": {"this_property": ["r²SCAN single point with electric field gradients, 2 runs (6 atoms, spin-polarised): 71 s (2,112 k-points) and 2.6 min (4,368 k-points) on 16 vCPUs (Intel Xeon).", "r²SCAN single point (6 atoms, 1,008 k-points, spin-polarised): 58 s on 16 vCPUs (Intel Xeon).", "Together these used 76 vCPU-minutes."]}}